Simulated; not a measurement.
{"formula": "MgPtAu", "space_group": "Cm", "property": "optical response and colour of a metal", "method": {"name": "r²SCAN", "program": "dft", "known_error": "In our tests on 21 metals, its reflectance near 633 nm missed the measured one by 4 percentage points in the median, but by 19 to 28 in copper, TiN and AuAl₂, and in an earlier test by 38 in VN."}, "notes": ["The spectrum is that of independent particles, without local fields or spin–orbit coupling. The free electrons' damping isn't calculated, but taken as 0.1 eV. The transitions between bands are smeared by 0.1 eV, and their lifetimes, which would smooth peaks and dips, are left out.", "A reflectance is a flat surface's at normal incidence, and the colour is that of its mirror reflection in daylight. They and ε are means over polarisations. The film is free-standing and has that mean ε, and the sunlight is AM1.5G. The sphere is far smaller than the wavelength, and a value for a range is a mean over photon energy.", "r²SCAN puts the filled d bands of Au too high, so any transitions from them begin too low, in a true metal by some tenths of an eV.", "The lowest plasmon is taken as the first energy at which ε₁ rises through zero with an ε₂ under 2, or under 5 if that zero is sharp."], "structure": {"cell": {"a": 8.814, "b": 4.087, "c": 5.61, "beta": 105.7}, "sites": [["Mg", "2a", 0, 0, 0], ["Mg", "2a", 0.3159, 0, 0.6396], ["Pt", "2a", 0.3279, 0, 0.1327], ["Pt", "2a", 0.6594, 0, 0.818], ["Au", "2a", 0.6582, 0, 0.3149], ["Au", "2a", 0.9872, 0, 0.4971]], "relaxed_in": "r²SCAN", "starting_structure": "a calculated one from the Open Quantum Materials Database"}, "values": {"unscreened_plasma_energy_of_free_electrons_eV": 6.27, "least_unscreened_plasma_energy_over_polarisations_eV": 5.12, "polarisation_of_plasmon_and_onset": "in the direction in which the crystal conducts best", "lowest_plasmon_eV": null, "interband_onset_eV": null, "reflectance_percent": {"450 nm": 53, "550 nm": 56, "633 nm": 60, "650 nm": 60}, "permittivity_at_633_nm": {"ε1": -6.2, "ε2": 17}, "interband_ε2": {"0.5 eV": 22, "0.75 eV": 21, "1 eV": 26, "1.25 eV": 26, "1.5 eV": 23, "2 eV": 16, "3 eV": 12, "5 eV": 5.7}, "plasmonic_quality_−ε1/ε2_at_633_nm": 0.36, "colour_CIELAB": {"L*": 80, "a*": 2, "b*": 4, "C*": 4}, "sunlight_absorbed_by_an_opaque_piece_percent": 36, "daylight_through_a_10_nm_film_percent": 28, "width_of_hyperbolic_range_eV": 0.0, "absorption_of_a_small_sphere_in_water_um2_per_um3": {"400 to 700 nm": 19, "700 to 1350 nm": 5.0}, "mean_interband_ε2_from_800_to_2500_nm": 24}, "ground_state": {"method": "r²SCAN", "program": "dft", "energy_above_hull_meV_per_atom": 35, "magnetic_order": "none"}, "notes_on_the_results": {"notes": ["The free electrons' plasma energy is 6.27 eV (7.3 at 9° from a, 6.2 along b and 5.1 nearly perpendicular to the ab plane). The plasmon is given for light polarised in the direction in which the crystal conducts best. That polarisation's ε₁ first rises through zero at 8.21 eV, but with an ε₂ of 3.1 that is too damped to count as a plasmon. With such a loss a zero counts only if its width is under a fifth of its energy, and this one's width is more than that energy. That polarisation has no plasmon up to 24 eV.", "Up to 8 eV, the mean ε₂ of the transitions between bands has a local peak of 27 at 1.2 eV. For light polarised in the direction in which the crystal conducts best, the ε₂ of the transitions between bands is already over 1 at 0.3 eV, the lowest energy that is looked at, so no onset is given.", "At 633 nm, depending on the polarisation, the reflectance runs from 57 to 64%, a contrast of 8 points by the unrounded values.", "The absorption of a small sphere of it in water has no strong, clear peak between 0.5 and 5 eV, but rises to 83 μm² per μm³ by 5 eV. The sphere's plasmon needs ε₁ near −3.5 and a small ε₂.", "From 7.55 eV to 8 eV, the highest that is looked at, ε₁ is negative for one polarisation and positive for another, and that is the widest of several such stretches. But to count as hyperbolic it has to be larger in size than ε₂ in both, and no such range is 0.05 eV wide. Within that stretch it comes nearest at 7.82 eV, where ε is −0.11 + 3.2i at 3° from a and 0.11 + 3.2i along b."]}, "run_times": {"this_property": ["r²SCAN single point with independent-particle optics (6 atoms, 648 k-points, 324-point k-mesh for the optics, 88 bands, k·p interpolation between the k-points): 98 s on 4 vCPUs (AMD EPYC)."]}}